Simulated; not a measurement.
{"formula": "Mg3Au4", "space_group": "I4/mmm", "property": "Mössbauer parameters", "of": {"nucleus": "197Au"}, "method": {"name": "r²SCAN", "program": "dft", "known_error": "Those of linear gold(I) were 11 to 38% too small, and those of square-planar gold(III) up to 1.9 mm/s off, most of all where the measured one is near zero."}, "notes": ["Spin–orbit coupling is left out, which can move the gradients at and beside Au. In our tests it moved some heavy elements' by next to nothing, and Bi's in Bi₂Se₃ by over half.", "The line was fitted to shifts from −1.47 to +2.45 mm/s, so one outside that range may be further off."], "values": {"sites": {"Au1": {"isomer_shift_mm_per_s": null, "quadrupole_splitting_mm_per_s": -0.99, "Vzz_1e21_V_per_m2": -9.38, "asymmetry": 0, "Vzz_axis": "along c (along its bonds to Au and Mg)"}, "Au2": {"isomer_shift_mm_per_s": null, "quadrupole_splitting_mm_per_s": -1.34, "Vzz_1e21_V_per_m2": -12.6, "asymmetry": 0, "Vzz_axis": "along c (towards a neighbouring Au)"}}}, "structure": {"cell": {"a": 3.38, "c": 21.446}, "sites": [["Mg", "2a", 0, 0, 0], ["Mg", "4e", 0, 0, 0.1461], ["Au", "4e", 0, 0, 0.2888], ["Au", "4e", 0, 0, 0.4283]], "relaxed_in": "r²SCAN", "starting_structure": "a guess, made by putting other elements into another crystal's structure, and relaxing or resizing it with learned potentials"}, "ground_state": {"method": "r²SCAN", "program": "dft", "energy_above_hull_meV_per_atom": 8, "magnetic_order": "none"}, "notes_on_the_results": {"notes": ["The parameters are for atoms at rest. Velocities are for the γ ray of 77.3 keV. The splitting has the sign of eQVzz, for the ground level's tabulated quadrupole moment Q of +547 mb (Stone, IAEA, INDC(NDS)-0833, 2021). A site's number counts its element's sites in the structure's order.", "At Au1 the isomer shift comes out as +2.85 mm/s.", "At Au2 the isomer shift comes out as +4.04 mm/s.", "By Löwdin's projections in the DFT code, Au1's d orbitals hold 9.82 electrons, and dxy + dx²−y² − (dxz + dyz)/2 − dz² is +0.01, with z along the axis of Vzz; Au2's d orbitals hold 9.82 electrons, and dxy + dx²−y² − (dxz + dyz)/2 − dz² is +0.02, with z along the axis of Vzz. These counts move charge from anions to cations, so they compare only between sites with like neighbours, and to about 0.03 electron. A positive imbalance makes Vzz more positive, but uneven p orbitals, which aren't counted, often outweigh it.", "The isomer shift is against a source in Pt, from the density at the nucleus by a straight line that is fitted to the measured shifts of 12 sites. It misses those by nearly a fifth of their range, so the shift isn't given as a value."]}, "run_times": {"this_property": ["r²SCAN single point with electric field gradients (7 atoms, 3,125 k-points): 1.7 min on 4 vCPUs (Intel Xeon).", "r²SCAN single point with electric field gradients on a coarser k-mesh as a check (7 atoms, 1,600 k-points): 52 s on 4 vCPUs (Intel Xeon).", "r²SCAN single point (7 atoms, 675 k-points): 13 s on 4 vCPUs (AMD EPYC).", "Together these used 11 vCPU-minutes."]}}